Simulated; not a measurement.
{"formula": "CdZnTe2", "space_group": "P-4m2", "property": "barrier to an ion's migration", "of": {"ion": "Zn", "charge": 2, "mechanism": "vacancy", "path": "the easiest that leads in all three directions"}, "method": {"name": "r²SCAN+rVV10 in a supercell, on paths from nudged elastic bands in the learned potential PET-MAD", "program": "The DFT code, with UPET 0.3.1 and ASE 3.30 for the paths", "known_error": "For doubly charged ions in crystals without moments we have compared only four barriers with measurements, which plain r²SCAN missed by 0.1 to 0.3 eV, three of them too low."}, "notes": ["The barrier is the least energy, above the lowest form of one isolated vacancy, at which the hops that were found join into one network in three directions. The energy to make the vacancy, its binding to other defects, and zero-point motion are left out.", "The supercell has 64 atoms and repeats every 12.7 Å, with the crystal's lattice held. The vacancy is made by removing Zn²⁺, against a uniform background charge, so no polaron goes with it.", "The potential's own values and the size corrections come from structures that the learned potential PET-MAD relaxed and DFT didn't. The potential was trained on r²SCAN, and has no notion of charge.", "Each energy has its own size correction, for the strain between the defect and its periodic copies, which the potential finds in a cell of 256 atoms. By a sum over point charges, the charge's interaction with its copies makes the barrier too high by about 2.0 eV divided by the static permittivity, which wasn't calculated.", "The search follows a limited number of forms and hops, and can miss a lower path.", "Fixed settings of the search for hops, unless a run says otherwise: BFGS relaxes the defect's forms to 0.015 eV/Å or for 150 steps, whichever comes first. A band starts with 5 to 9 images between its ends, and has springs of 1 eV/Å² and the improved tangent. FIRE moves it to 0.3 eV/Å or for 25 steps, and then, with its top image climbing and looser limits for the others, to 0.04 eV/Å or for 80 steps. A band that passes a resting place is split there. A top image that hasn't settled is then moved on its own, by BFGS. A hop is given up if its ends relax to other places, if over 0.12 eV/Å is left on its top image, or if an atom jumps over 2.2 Å between images. In a larger cell BFGS relaxes each form and saddle to 0.01 eV/Å or for 110 steps, with a saddle kept from moving along its band. Any band still running 120 minutes into the search is stopped, and so is any relaxation at 180 minutes.", "Fixed settings of DFT's correction of a hop: it takes up to 10 quasi-Newton steps, which start from the potential's force constants and move no atom over 0.2 Å. They end once the next is predicted to change the energy by under 0.02 eV, or 0.06 after the last that is allowed, and that change is added. A saddle whose first forces reach 0.15 eV/Å (rms) is also tested by a step off it, if any step is left.", "The values leave out spin–orbit coupling.", "The remaining notes are on the crystal's structure and ground state.", "The gap in r²SCAN+rVV10 is typically 20 to 30% too narrow, by our tests.", "With spin–orbit coupling a gap in r²SCAN+rVV10 is usually too narrow, so it needn't be nearer the real one than the gap without."], "caution": "Some of these results are doubtful; see the notes after them.", "structure": {"cell": {"a": 4.436, "c": 6.346}, "sites": [["Cd", "1a", 0, 0, 0], ["Zn", "1c", 0.5, 0.5, 0.5], ["Te", "2g", 0, 0.5, 0.2705]], "relaxed_in": "r²SCAN+rVV10", "starting_structure": "an ordered model of a disordered alloy, made by putting other elements into a structure from the Materials Project or the Crystallography Open Database and relaxing it with the learned potential PET-OMat"}, "values": {"barrier_in_all_three_directions_by_its_own_sites_alone_eV": 1.64, "hops_calculated_in_DFT": [{"between": "two Zn sites", "length_Å": 4.44, "direction": "along a", "saddle_above_the_lowest_form_eV": 1.31}, {"between": "two Zn sites", "length_Å": 6.35, "direction": "along c", "saddle_above_the_lowest_form_eV": 1.64}], "neighbours_of_the_moving_ion": {"at_the_limiting_saddle": "3 Te at 2.59 to 2.96 Å, 1 more Te at 3.06 Å and 4 Cd at 3.27 to 3.34 Å", "nearest_other_atom_there": "Te at 4.45 Å", "nearest_Te_there_had_they_not_moved": "2.52 to 3.11 Å", "nearest_Te_when_it_is_on_its_lattice_site": "4 at 2.65 Å"}, "size_correction_in_the_barrier_eV": -0.23, "by_the_learned_potential_alone": {"barrier_in_all_three_directions_by_its_own_sites_alone_eV": 1.89, "energies_along_the_limiting_hop_without_size_correction_eV": [0.0, 0.3, 1.06, 1.8, 2.12, 2.12, 2.12, 1.78, 1.01, 0.27, 0.0], "limiting_hop_bows_by_Å": 0.0}}, "ground_state": {"method": "r²SCAN+rVV10", "program": "dft", "energy_above_hull_meV_per_atom": 12, "magnetic_order": "none"}, "notes_on_the_results": {"notes": ["Only hops between Zn's own sites were tried, and the limiting one is 6.35 Å long, while Cd has like sites 4.46 Å from them. A path by way of those is probably lower, so this needn't be Zn's real barrier. In three zinc-blende alloys, an ion's barrier by such long hops was 1.7 to 2.3 times that by short ones, at a composition where it had most of the sites.", "For the vacancy, DFT's energy is that of a structure which the potential relaxed and DFT didn't, since DFT's forces on it were already small.", "On the potential's vacancy and saddle, r²SCAN+rVV10 found forces of 0.05 eV/Å (rms). Relaxing the saddle in r²SCAN+rVV10 moved atoms by up to 0.11 Å. That took 1 step for the saddle.", "The easiest path, which crosses the crystal in the ab plane, takes 1.30 eV, by a calculation that rests partly on structures which only the potential relaxed. The 1.30 eV is by Zn's own sites alone, and a path by way of Cd's is probably lower.", "In the supercell the potential has 1.40 eV for the saddle that limits its own easiest path, and on the same structures, with no atom moved, a second potential, PET-OMat, has 1.27 eV.", "The remaining notes are on the crystal's structure and ground state.", "Another structure of this formula, one from the Materials Project in space group I-42d, lies 8 meV per atom below the crystal."]}, "run_times": {"this_property": ["The learned potential PET-MAD, relaxations and nudged elastic bands for a vacancy's hops (63 atoms, at least 5 paths, minima and saddles relaxed again with 255 atoms): 16 min on 16 vCPUs (AMD EPYC).", "The learned potential PET-MAD, finite-difference Hessian to precondition DFT's steps, 3 runs (63 atoms): 51 to 57 s each on 4 vCPUs (AMD EPYC), summing to 2.8 min.", "r²SCAN+rVV10 single point, 5 runs (63 atoms, 1 k-point, charged cell): 17 to 21 s each on 16 vCPUs (AMD EPYC), summing to 94 s.", "Together these used 4.8 vCPU-hours."]}}